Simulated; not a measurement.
{"formula": "CuZnGa3", "space_group": "P-1", "property": "Bader charges", "method": {"name": "r²SCAN, with Bader's analysis of the density", "program": "our DFT code", "known_error": "In our tests on over 100 crystals, our DFT code's and VASP's mean charges of an element differed by 0.01 e in the median, and by about 0.3 e at most, in perchlorates, where our DFT code's match a calculation with all the electrons."}, "notes": ["A Bader charge is not an oxidation state: in a salt it's usually smaller, and in an alloy it also counts how the atoms share the space.", "Our own script averages the atoms' charges, and gives any maximum of the density on a bond between two like atoms of a non-metal or metalloid to those atoms.", "Electrons between the atoms, as in an electride, count as an atom's unless the density has a maximum there.", "The remaining notes are on the crystal's structure and ground state.", "The crystal's structure is within 0.1 Å of space group C2/m."], "caution": "The crystal's structure or ground state is in some doubt; see the notes after the results.", "structure": {"cell": {"a": 4.099, "b": 6.34, "c": 8.46, "alpha": 66.66, "beta": 61.24, "gamma": 71.29}, "sites": [["Cu", "2i", 0.1703, 0.3322, 0.4142], ["Zn", "2i", 0.171, 0.1279, 0.0156], ["Ga", "2i", 0.1549, 0.7298, 0.2311], ["Ga", "2i", 0.1775, 0.9326, 0.6067], ["Ga", "2i", 0.1763, 0.5291, 0.8095]], "relaxed_in": "r²SCAN", "starting_structure": "a calculated one from the Alexandria database"}, "values": {"mean_charges_e": {"Cu": -0.14, "Zn": 0.05, "Ga": 0.03}, "mean_basin_volumes_Å3": {"Cu": 15.8, "Zn": 16.9, "Ga": 18.2}}, "ground_state": {"method": "r²SCAN", "program": "our DFT code", "energy_above_hull_meV_per_atom": 48, "magnetic_order": "none"}, "notes_on_the_results": {"notes": ["The remaining notes are on the crystal's structure and ground state.", "The crystal's relaxation moved far from the starting structure."]}, "run_times": {"this_property": ["Our DFT code, r²SCAN single point with Bader charges (10 atoms, 546 k-points): 18 s on 16 vCPUs (AMD EPYC)."]}}